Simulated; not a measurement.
{"material": "amorphous SiO₂/largely crystalline HfO₂ with an oxide layer of 75% Li and 25% V", "family": "dipole layers between amorphous silica and largely crystalline hafnia", "design": {"dopant": "V", "codopant": "Li", "share": 75}, "added_cations_1e14_per_cm2": {"Li": 5.44, "V": 1.81}, "method": "Learned potentials made this structure. NEP89 quenched the two films, and PET-MAD relaxed them, and then, with every mass set to 25 u, melted the middle of the stack at 5000 K, held it at 3200 K for 4.5 ps, cooled it to 1400 K in 9 ps and then to 100 K, and relaxed it. r²SCAN at 500 eV (PAW, Γ point, dipole correction) then relaxed it for up to 12 steps, towards 0.12 eV/Å. Atoms tagged 0 stayed where the potentials put them, and those tagged 2 moved as one body. The undoped stacks' and crystalline oxides' values were calculated beforehand in the DFT code, with the same PAW files. A threshold shift is the vacuum step of a blank, which is the same stack with a layer of HfO₂, less this stack's.", "check_against_measurements": "This method missed its check: for six elements, differences between mean shifts were 0.32 V off, where 0.25 was allowed and predicting no change gives 0.44. That supports a large change's direction, and not its size. The other quantities are unchecked. No measured shift was compared for Li. No measured shift was compared for V.", "limits": "There is no silicon channel, gate metal or fixed charge, and the layer was put at the interface by hand. The potentials have no explicit long-range electrostatics. PET-MAD's energies favour large dipoles more than r²SCAN's do, so it probably exaggerates differences between layers. The slab's free faces can set its gap. The melt's height is fixed by an assumed volume for each oxide, which the added thickness mostly repeats.", "note": "This is one small glass. Its step scatters from glass to glass by 0.6 to 1.2 V, depending on the layer, so only the mean of many is a prediction. A state's shares are as the DFT code divides it among the atoms, and another division would give other shares.", "zero_of_the_shifts": "The blank only adds HfO₂ to HfO₂, which should shift nothing, yet its vacuum step lies 0.26 ± 0.05 V from that of the stack with no layer, for an unknown cause. So the zero of these shifts is unsure by about that much, and those from the blank were mostly more negative than the measured ones.", "threshold_shift_of_all_cells_V": {"mean": -0.813, "standard_error": 0.087, "cells": 126, "mean_from_the_stack_with_no_layer": -0.547}, "r2SCAN": {"vacuum_step_hafnia_less_silica_eV": 1.206, "slab_gap_eV": 1.196, "highest_filled_state_shares": {"Si": 0.0, "O": 0.91, "Hf": 0.06, "Li": 0.03, "V": 0.0}, "lowest_empty_state_shares": {"Si": 0.01, "O": 0.25, "Hf": 0.01, "Li": 0.0, "V": 0.73}, "threshold_shift_V": -3.123, "largest_force_left_eV_per_angstrom": 0.108, "dopants": {"Li": {"effective_coordination_number": 3.85, "oxygen_bond_angstrom": 2.0, "share_of_its_oxygens_on_Si": 0.52, "share_of_its_oxygens_on_Hf": 0.57}, "V": {"effective_coordination_number": 3.72, "oxygen_bond_angstrom": 1.718, "share_of_its_oxygens_on_Si": 0.56, "share_of_its_oxygens_on_Hf": 0.22}}, "Si_O_Si_bridges": 41, "oxygens_on_one_Si": 14, "O_O_bonds": 0}, "structure_from_the_learned_potentials": {"cell_angstrom": [10.5, 10.5, 28.0], "elements": "Si Si O O Si O Si O O O O O Si O O O Si O O O O Si O O Si O O O O O Si O O O O O O Si O O Si O O O Si O O O O O O Si O Si O O O Si O Si Si O Si Si Si Si Si O Si O Si O O O O Hf O Hf O O Hf O O Hf Hf Hf O Hf Hf O Hf O O O O O O O O Hf Hf O O O Hf Hf O Hf O O O O O Hf O O Hf Hf O O O Hf O O O O O Hf O O O Hf Hf O O O O Hf Hf Hf O O O O Li Li O O O V V O Li Li O Li O O Li O", "tags": "1110110010101001010011110011100110001110111001110010000001111010000001102221222211111211211112222121222122122211211222111121112111222122112121211111111111111111", "positions_angstrom": [[8.932, 8.544, 11.195], [9.888, 4.455, 11.452], [9.387, 7.457, 10.072], [8.092, 8.083, 7.731], [0.166, 2.683, 9.04], [7.423, 8.297, 11.777], [3.524, 4.917, 7.756], [3.116, 3.634, 6.812], [2.656, 9.133, 13.016], [4.098, 6.416, 5.264], [3.932, 2.973, 11.264], [0.769, 2.7, 5.835], [9.117, 5.431, 15.65], [2.774, 8.664, 6.234], [2.64, 6.227, 7.397], [7.678, 1.6, 9.61], [5.498, 5.743, 5.897], [0.092, 3.901, 10.094], [1.29, 6.825, 5.309], [4.812, 10.078, 5.828], [5.548, 9.08, 9.936], [4.7, 3.392, 9.923], [9.984, 8.737, 12.35], [4.058, 0.408, 11.052], [6.309, 0.128, 6.023], [5.06, 5.32, 7.403], [4.837, 7.775, 12.184], [2.568, 6.581, 12.586], [3.605, 4.412, 9.272], [6.863, 2.955, 7.466], [2.055, 2.389, 6.791], [5.093, 2.025, 9.08], [0.945, 7.414, 14.657], [10.346, 6.828, 7.65], [1.585, 2.335, 8.35], [8.13, 5.674, 8.744], [1.505, 4.686, 14.298], [5.669, 3.465, 13.809], [5.528, 1.998, 12.974], [6.619, 6.899, 5.84], [8.827, 0.844, 10.416], [10.243, 1.353, 9.865], [6.281, 6.575, 10.299], [3.594, 10.123, 8.264], [2.75, 7.057, 6.003], [8.334, 4.943, 11.205], [6.183, 4.063, 9.968], [8.948, 1.225, 14.552], [6.418, 1.572, 5.263], [9.166, 7.465, 5.409], [6.028, 4.73, 12.893], [3.431, 10.082, 6.657], [10.021, 4.987, 5.898], [7.791, 7.989, 6.123], [2.642, 0.963, 6.293], [6.151, 4.342, 5.289], [6.517, 0.387, 7.608], [3.201, 7.982, 12.052], [8.665, 9.773, 10.099], [3.988, 9.763, 9.875], [4.124, 1.633, 12.202], [9.66, 3.036, 7.818], [7.218, 5.28, 10.055], [9.029, 7.041, 8.57], [10.364, 6.546, 6.039], [6.956, 3.012, 5.833], [6.589, 1.735, 8.493], [8.534, 3.008, 5.436], [9.867, 3.431, 6.244], [0.232, 5.716, 11.955], [6.0, 7.94, 11.088], [7.341, 9.453, 5.57], [6.048, 7.414, 22.73], [8.441, 9.163, 20.723], [3.241, 0.413, 22.678], [6.137, 4.113, 16.934], [5.719, 2.164, 20.92], [9.858, 0.41, 21.209], [6.048, 0.414, 22.731], [3.191, 9.164, 20.721], [0.559, 8.002, 16.936], [6.141, 2.202, 17.514], [9.646, 3.931, 15.781], [3.239, 2.208, 18.486], [0.314, 3.484, 17.398], [7.192, 9.163, 22.308], [6.958, 0.078, 18.642], [7.744, 1.91, 18.702], [4.606, 7.414, 21.204], [2.167, 4.216, 17.536], [0.866, 9.377, 13.719], [0.509, 0.74, 12.956], [1.261, 1.858, 18.356], [5.719, 5.663, 20.918], [3.19, 2.165, 20.722], [0.799, 0.41, 22.734], [3.19, 5.667, 20.722], [3.627, 1.922, 16.536], [8.489, 3.914, 22.683], [8.502, 5.854, 18.534], [1.944, 5.661, 22.309], [6.048, 3.915, 22.732], [0.469, 9.162, 20.921], [3.051, 8.551, 10.48], [7.193, 5.663, 22.309], [1.944, 2.161, 22.309], [8.487, 1.039, 11.957], [7.193, 2.162, 22.309], [0.798, 3.912, 22.737], [3.239, 3.913, 22.677], [4.361, 7.354, 19.15], [1.396, 9.567, 18.041], [8.44, 2.164, 20.724], [3.337, 9.016, 18.479], [2.202, 7.166, 17.702], [3.24, 7.414, 22.68], [9.856, 7.411, 21.209], [4.607, 3.914, 21.205], [0.854, 9.738, 15.618], [7.32, 4.139, 18.573], [9.974, 6.207, 16.841], [3.39, 5.644, 18.44], [0.468, 5.661, 20.922], [6.685, 3.331, 15.069], [9.146, 1.979, 17.297], [7.23, 7.386, 18.427], [0.468, 2.162, 20.924], [2.67, 2.601, 15.016], [4.312, 3.85, 19.083], [7.654, 5.531, 16.378], [0.8, 7.411, 22.734], [1.945, 9.16, 22.308], [9.856, 3.911, 21.21], [9.788, 7.476, 19.067], [8.489, 7.414, 22.683], [8.49, 0.412, 22.681], [4.059, 0.452, 19.041], [8.266, 9.103, 18.676], [4.608, 0.415, 21.206], [0.148, 0.493, 17.238], [5.718, 9.164, 20.918], [9.557, 0.323, 19.119], [8.44, 5.665, 20.724], [4.805, 5.583, 17.077], [5.554, 7.501, 17.499], [4.228, 5.427, 13.171], [9.807, 3.36, 12.64], [0.927, 2.028, 15.842], [9.371, 9.25, 17.008], [9.622, 1.656, 13.166], [0.938, 6.019, 13.576], [9.382, 5.936, 14.141], [7.138, 9.427, 8.82], [8.335, 2.544, 15.661], [4.591, 9.12, 17.091], [7.733, 5.369, 13.13], [9.893, 4.182, 19.014], [3.005, 1.523, 13.354], [5.406, 0.323, 17.466], [4.182, 3.857, 14.429]]}, "structure_after_r2SCAN": {"cell_angstrom": [10.5, 10.5, 28.0], "elements": "Si Si O O Si O Si O O O O O Si O O O Si O O O O Si O O Si O O O O O Si O O O O O O Si O O Si O O O Si O O O O O O Si O Si O O O Si O Si Si O Si Si Si Si Si O Si O Si O O O O Hf O Hf O O Hf O O Hf Hf Hf O Hf Hf O Hf O O O O O O O O Hf Hf O O O Hf Hf O Hf O O O O O Hf O O Hf Hf O O O Hf O O O O O Hf O O O Hf Hf O O O O Hf Hf Hf O O O O Li Li O O O V V O Li Li O Li O O Li O", "tags": "1110110010101001010011110011100110001110111001110010000001111010000001102221222211111211211112222121222122122211211222111121112111222122112121211111111111111111", "positions_angstrom": [[8.959, 8.577, 11.197], [9.95, 4.526, 11.411], [9.4, 7.512, 10.043], [8.092, 8.083, 7.731], [0.169, 2.696, 9.044], [7.459, 8.288, 11.776], [3.524, 4.917, 7.756], [3.116, 3.634, 6.812], [2.746, 9.22, 12.944], [4.098, 6.416, 5.264], [3.89, 2.968, 11.184], [0.769, 2.7, 5.835], [9.219, 5.552, 15.469], [2.774, 8.664, 6.234], [2.64, 6.227, 7.397], [7.642, 1.603, 9.64], [5.498, 5.743, 5.897], [0.124, 3.942, 10.046], [1.29, 6.825, 5.309], [4.812, 10.078, 5.828], [5.596, 9.099, 9.904], [4.705, 3.414, 9.888], [10.036, 8.813, 12.31], [4.149, 0.424, 11.019], [6.309, 0.128, 6.023], [5.06, 5.32, 7.403], [4.874, 7.81, 12.141], [2.599, 6.649, 12.471], [3.6, 4.444, 9.267], [6.863, 2.955, 7.466], [2.055, 2.389, 6.791], [5.077, 2.05, 9.022], [1.031, 7.502, 14.5], [10.346, 6.828, 7.65], [1.585, 2.335, 8.35], [8.13, 5.674, 8.744], [1.564, 4.799, 14.217], [5.725, 3.676, 13.502], [5.634, 2.144, 12.79], [6.619, 6.899, 5.84], [8.817, 0.893, 10.467], [10.217, 1.373, 9.846], [6.311, 6.626, 10.214], [3.594, 10.123, 8.264], [2.75, 7.057, 6.003], [8.376, 4.959, 11.178], [6.19, 4.077, 9.889], [9.094, 1.245, 14.566], [6.418, 1.572, 5.263], [9.166, 7.465, 5.409], [6.003, 4.901, 12.498], [3.431, 10.082, 6.657], [10.021, 4.987, 5.898], [7.791, 7.989, 6.123], [2.642, 0.963, 6.293], [6.151, 4.342, 5.289], [6.517, 0.387, 7.608], [3.245, 8.045, 11.996], [8.649, 9.824, 10.139], [4.041, 9.782, 9.859], [4.201, 1.67, 12.138], [9.66, 3.036, 7.818], [7.218, 5.292, 10.075], [9.029, 7.041, 8.57], [10.364, 6.546, 6.039], [6.956, 3.012, 5.833], [6.589, 1.735, 8.493], [8.534, 3.008, 5.436], [9.867, 3.431, 6.244], [0.311, 5.806, 11.808], [6.046, 7.957, 11.062], [7.341, 9.453, 5.57], [6.241, 7.62, 22.48], [8.633, 9.368, 20.472], [3.433, 0.619, 22.427], [6.276, 4.33, 16.676], [5.912, 2.369, 20.669], [10.05, 0.615, 20.958], [6.24, 0.62, 22.48], [3.384, 9.37, 20.47], [0.624, 8.128, 16.989], [6.59, 2.382, 16.969], [9.638, 4.024, 15.562], [3.346, 2.431, 18.304], [0.434, 3.69, 17.138], [7.384, 9.368, 22.057], [7.071, 0.333, 18.422], [7.949, 2.127, 18.457], [4.799, 7.619, 20.953], [2.322, 4.397, 17.321], [0.963, 9.457, 13.656], [0.603, 0.828, 12.85], [1.393, 2.072, 18.104], [5.912, 5.868, 20.668], [3.383, 2.37, 20.471], [0.991, 0.616, 22.483], [3.383, 5.872, 20.471], [3.868, 2.176, 16.362], [8.681, 4.12, 22.432], [8.622, 6.012, 18.333], [2.136, 5.866, 22.058], [6.24, 4.12, 22.482], [0.661, 9.368, 20.67], [3.087, 8.582, 10.423], [7.386, 5.868, 22.058], [2.136, 2.367, 22.058], [8.562, 1.164, 12.004], [7.385, 2.368, 22.058], [0.991, 4.117, 22.486], [3.431, 4.119, 22.426], [4.56, 7.558, 18.881], [1.529, 9.749, 17.926], [8.633, 2.37, 20.474], [3.517, 9.225, 18.235], [2.361, 7.349, 17.529], [3.433, 7.619, 22.429], [10.048, 7.617, 20.958], [4.8, 4.12, 20.954], [1.026, 9.876, 15.501], [7.414, 4.338, 18.352], [10.146, 6.236, 16.658], [3.576, 5.845, 18.196], [0.661, 5.867, 20.671], [6.833, 3.733, 14.682], [9.363, 2.164, 17.095], [7.403, 7.581, 18.227], [0.66, 2.367, 20.673], [2.822, 2.78, 14.875], [4.547, 4.035, 18.78], [7.764, 5.759, 16.183], [0.992, 7.617, 22.483], [2.137, 9.366, 22.057], [10.048, 4.116, 20.959], [10.001, 7.673, 18.776], [8.682, 7.619, 22.433], [8.682, 0.618, 22.431], [4.226, 0.677, 18.767], [8.34, 9.348, 18.455], [4.8, 0.62, 20.955], [0.303, 0.657, 17.033], [5.911, 9.37, 20.667], [9.683, 0.519, 18.88], [8.633, 5.871, 20.473], [4.929, 5.801, 16.776], [5.706, 7.702, 17.222], [4.272, 5.645, 13.012], [9.914, 3.446, 12.605], [1.069, 2.213, 15.598], [9.48, 9.442, 16.806], [9.759, 1.753, 13.194], [0.976, 6.116, 13.463], [9.468, 6.068, 13.961], [7.187, 9.454, 8.846], [8.223, 2.587, 15.565], [4.733, 9.335, 16.812], [7.732, 5.352, 13.119], [10.02, 4.352, 18.779], [3.137, 1.551, 13.323], [5.536, 0.588, 17.131], [4.256, 4.052, 14.143]]}, "run_times": ["melt and quench of 2 cells with the learned potential PET-MAD, 64 runs (160 atoms): 2,052 to 5,844 s each on 4 vCPUs (AMD EPYC, Intel Xeon).", "r²SCAN relaxation, 127 runs (160 atoms): 99 to 671 s each on 16 vCPUs (AMD EPYC, Intel Xeon).", "HSE06 single point, 4 runs (160 atoms): 463 to 882 s each on 16 vCPUs (AMD EPYC, Intel Xeon)."]}